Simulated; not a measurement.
{"formula": "SmSI", "space_group": "R-3m", "property": "electronic permittivity and Born charges", "method": {"name": "HSE06 perturbation theory, with the ions held, on the structure from r²SCAN+rVV10", "program": "our DFT code", "known_error": "In our tests of HSE06 on 19 crystals without moments, the electronic permittivity was typically 2% from the measured one, and at worst 35% too low, but no tested crystal had 4f in the core."}, "notes": ["The indices and the reflectance, at normal incidence, hold well below the gap and above the vibrations, and the polarisability is by Clausius and Mossotti's relation. A single permittivity is a mean over directions, and the single index and the reflectance follow from the mean electronic permittivity. The principal indices are listed lowest first, and the birefringence is their spread.", "Tensors have x along a and y in the plane of a and b, and a Born tensor is that of the atom at its site's listed position, with a row for each direction of the field.", "The structure's stability wasn't tested in HSE06.", "The values leave out spin–orbit coupling.", "The remaining notes are on the crystal's structure and ground state.", "Sm is calculated as trivalent, with its 4f electrons held in the core, so their moment and levels are left out. Its PAW file is pslibrary's, regenerated with an added f projector that was set by agreement with VASP.", "Sm's empty 4f level may really lie below the conduction band, and narrow the gap.", "The gap in r²SCAN+rVV10 is usually too narrow, unless a real 4f level lies inside it.", "With spin–orbit coupling a gap in r²SCAN+rVV10 is usually too narrow, so it needn't be nearer the real one than the gap without.", "The ground state's values with spin–orbit coupling are our DFT code's without it, plus the changes that VASP finds in r²SCAN, since our DFT code can't add it with our PAW files that hold 4f electrons in the core."], "caution": "The crystal's structure or ground state is in some doubt; see the notes after the results.", "values": {"electronic_permittivity": 4.73, "refractive_index": 2.17, "principal_refractive_indices": [2.077, 2.221, 2.221], "birefringence": 0.144, "reflectance_below_the_gap": 0.137, "electronic_polarisability_Å3_per_formula_unit": 13.0, "electronic_permittivity_tensor": [[4.93, 0, 0], [0, 4.93, 0], [0, 0, 4.31]], "born_charges_e": [{"site": "Sm", "mean": 3.51, "tensor": [[4.0, 0, 0], [0, 4.0, 0], [0, 0, 2.54]]}, {"site": "S", "mean": -2.3, "tensor": [[-2.63, 0, 0], [0, -2.63, 0], [0, 0, -1.63]]}, {"site": "I", "mean": -1.21, "tensor": [[-1.37, 0, 0], [0, -1.37, 0], [0, 0, -0.91]]}]}, "structure": {"cell": {"a": 4.552, "c": 32.735}, "sites": [["Sm", "6c", 0, 0, 0.1119], ["S", "6c", 0, 0, 0.1982], ["I", "6c", 0, 0, 0.3842]], "relaxed_in": "r²SCAN+rVV10", "starting_structure": "a measured one from the Crystallography Open Database"}, "ground_state": {"method": "r²SCAN+rVV10", "program": "our DFT code", "energy_above_hull_meV_per_atom": 0, "magnetic_order_without_4f_moments": "none"}, "notes_on_the_results": {"notes": ["The field's first k-mesh was too coarse, so HSE06's response is from a finer one.", "The remaining notes are on the crystal's structure and ground state.", "The ground state's band edges weren't searched for again with spin–orbit coupling, so its gap with that may be too wide."]}, "run_times": {"this_property": ["Our DFT code, HSE06 single point (6 atoms, 16 k-points): 15 s on 16 vCPUs (AMD EPYC).", "Our DFT code, HSE06 DFPT permittivity and Born charges with their ground state (6 atoms, 16 k-points): 4.5 min on 16 vCPUs (AMD EPYC).", "Our DFT code, HSE06 DFPT permittivity and Born charges with their ground state (6 atoms, 50 k-points, 72-point k-mesh for the field's response in a reduced basis, 560-point k-mesh for the sum of the electric susceptibility, 3×3×3 k-mesh for the exact exchange in that response): 21 min on 32 vCPUs (Intel Xeon).", "Together these used 13 vCPU-hours."]}}